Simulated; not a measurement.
{"step": "SiCl4* → SiCl3* + Cl*", "covered_by": "CH2CHCH2*, 6 in the cell, or 3.8 a nm²", "face": "MnP-type RhSi(011)", "about": "Part of a network of reactions for the thermal atomic layer deposition of RhSi on itself. The slab was cut from the crystal at rev-vdW-DF2's lattice (a = 5.570, b = 3.107, c = 6.393 Å), and is 7.0 Å thick, with its lowest 50% of atoms held and Si outermost. In rev-vdW-DF2 it had the lowest surface energy of 38 endings of 9 low-index faces that aren't polar, each in its smallest cell, at chemical potentials midway between those of the film's equilibria with its two neighbouring solids. In rev-vdW-DF2's tests of this slab with Cl, CO and an adatom, a finer k-mesh than the energies' moved an energy of adsorption by up to 0.02 eV (1.2%), and more held layers by 0.05 eV (3.8%), where the percentages are of those energies' mean size. The film is taken to be this form of the crystal, though it may grow in another, or be amorphous.", "method": "Plane-wave PAW DFT in our DFT code. rev-vdW-DF2 made the structures and vibrations, from starts that learned potentials proposed, and r²SCAN+rVV10, optB88-vdW and RPBE are single points on those structures. optB88-vdW is close kin to rev-vdW-DF2, so their agreement shows little. RPBE has no dispersion, so it binds large fragments too weakly, to the slab and to each other. A star marks what is adsorbed. Energies are electronic, with no zero-point energy unless they say so. PET-MAD ran with D3 dispersion. The slab is Rh48Si48, with its lowest 48 atoms held, in a cell of 1.58 nm² by 27.5 Å, with a dipole correction. Its k-mesh is 2×2 shifted for structures and 2×2 shifted for energies, which are extrapolated from a Gaussian smearing of 0.2 eV. Each energy had a search for lower electronic states. rev-vdW-DF2's also tested for a magnet, and the other methods have spin only where it found one. In a bond or a structure the slab's atoms are marked (s) and the layer's (l), and z is from the slab's highest atom under the layer alone. Atoms count as bonded within 1.22 times the sum of their covalent radii plus 0.1 Å, and hollows of different stacking aren't told apart. Wavenumbers are with the slab held still, so by the reduced mass the stretch of a bond to one of its atoms is too low, by up to about half where that atom is much the lighter. The layer is held still too, so the stretch of a heavy atom's bond to one of its light atoms can be several times too low. The layer's copies are spectators, and whatever the equation names is added to them. Every structure has that same count, which stay whole on the slab but are arranged anew, and its energy is taken against the layer alone, as its own search arranged it, which needn't be the lowest way. What is added can squeeze the spectators into the rest of a small cell, which can cost more than on a wide face at this coverage. Only a metal atom that is added, bare or in a complex, may bond to spectators, and not if one of its ligands is their like. Any other bond to one counts as another species, and so as another step. Whether such a layer would form, or last at a process's temperature, isn't tested here. Each reactant and product is at its lowest found, in a cell of its own with the whole layer. But SiCl4* was sought by landing the free molecule, so a lower form may lie behind a barrier. A path may pass through such a form, and the values still count from the given one.", "the_layer_alone_in_rev-vdW-DF2": {"copies_by_their_bonds": {"C to 1 Rh (×2); C to 1 Si": 3, "C to 1 Si": 2, "C to 1 Rh; C to 1 Si (×2)": 1}}, "search": "The learned potential PET-MAD began 18 scans and 40 guesses with the bonds half made, tried tops in 80 further arrangements of the spectators, and refined the lowest. DFT tried 2 of its lowest paths, and a lower one may exist. Moves between sites, of the spectators too, are taken to be faster than the step.", "known_errors": ["Against 15 barriers of small molecules on Ru, Rh, Ir and NiAl, derived from measurements (three are those of functionals that match molecular beams, one of them RPBE), the mean absolute error was 0.41 eV (46% of the mean size) in rev-vdW-DF2, 0.50 (55%) in r²SCAN+rVV10, 0.35 (39%) in optB88-vdW and 0.16 (18%) in RPBE. On average rev-vdW-DF2 put the 7 from the gas 0.56 eV (77%) too low, the 5 splittings on the surface 0.29 eV (31%) too low and the 3 recombinations 0.28 eV (22%) too high. In rev-vdW-DF2, 29 differences between them of over 0.2 eV (0.87 on average) were 58% off, and 86% had the right sign. So rev-vdW-DF2 missed our pass mark (0.2 eV and 25%, with differences under 50% off and 85% right in sign). RPBE met it. Trends between faces are barely tested. No measured case had a halogen, a precursor or a large ligand, or was on Mo or a silicide.", "That check is of clean faces. Among spectators only two values were checked, water's binding among O on Ru and CO's barrier to burning among O on Rh (with 0.44 of a layer, against the measured 0.5), and the mean absolute error was 0.18 eV (20% of the mean size) in rev-vdW-DF2, 0.33 (37%) in r²SCAN+rVV10, 0.18 (21%) in optB88-vdW and 0.27 (30%) in RPBE. These are too few for a pass.", "A lower arrangement may exist. A fragment that is no step's reactant has seldom had such a start.", "Of 161 random states and tops on covered faces, a search twice as long from another seed found one lower by over 0.1 eV for 29 (18%), by 1.12 eV at most, and only a higher one for 25. It found one for 1 of the 2 that had none.", "In 14 random cases with no spin in the narrower cells, VASP's r²SCAN+rVV10 gave the saddles' heights over their two ends within 0.008 eV of this program's on average (1.0% of their mean size), and 0.04 eV at worst."], "outcome": "The top is a saddle that was converged on DFT's forces, with a negative curvature along its mode. DFT relaxations from its two sides gave the structures before and after it. Those could stop at 0.05 eV/Å, so either may be a shelf and no true minimum.", "top_above_the_reactants_eV": {"covered": {"rev-vdW-DF2": 2.02, "r²SCAN+rVV10": 1.99, "optB88-vdW": 1.94, "RPBE": 2.85, "range": "0.91 eV, 41% of their mean size (0.08 eV without RPBE)"}, "clean": {"rev-vdW-DF2": 0.88, "r²SCAN+rVV10": 1.02, "optB88-vdW": 0.88, "RPBE": 1.16}}, "top_above_the_free_molecule_eV": {"covered": {"rev-vdW-DF2": 1.67, "r²SCAN+rVV10": 1.61, "optB88-vdW": 1.44, "RPBE": 3.05, "range": "1.61 eV, 83% of their mean size (0.23 eV without RPBE)", "signs": "agree"}, "clean": {"rev-vdW-DF2": 0.45, "r²SCAN+rVV10": 0.51, "optB88-vdW": 0.33, "RPBE": 1.44}}, "rates": {"about": "By transition-state theory, at kT/h over the highest in free energy of the top and the two sides, with no tunnelling, diffusion or count of equivalent paths. Where two fragments meet, a constant is per site, and is to be multiplied by both coverages. The adsorbate's atoms vibrate harmonically on a rigid slab, with imaginary modes and those under 50 cm⁻¹ raised to that, which understates the entropy of what is loosely bound. They leave out the layer's own vibrations and the entropy of its arrangements. The products apart have no energy here, so no rise to them is counted.", "°C": [200, 300, 400], "forward": {"rev-vdW-DF2_zero_point_change_to_the_top_eV": -0.06, "rev-vdW-DF2_prefactor_over_the_top_at_300_°C_per_s": "2.0e+13", "log10_rate_constant_per_s": {"rev-vdW-DF2": [-7.7, -4.0, -1.3], "r²SCAN+rVV10": [-7.4, -3.7, -1.1], "optB88-vdW": [-6.8, -3.2, -0.7], "RPBE": [-16.5, -11.2, -7.5], "range": [9.7, 8.0, 6.8], "range_without_RPBE": [0.9, 0.8, 0.6]}}, "from_the_gas": {"about": "Of an ideal gas that is trapped at every collision, and then either leaves or takes this step, on 15 sites a nm². It assumes a free way to where the path begins, which may be a ready hole in the layer, so the real chance may be orders of magnitude lower.", "collisions_per_site_and_s_at_10_Pa": [6200.0, 5600.0, 5200.0], "log10_chance_per_collision_if_the_way_in_is_free": {"rev-vdW-DF2": [-20.3, -17.0, -14.7], "r²SCAN+rVV10": [-19.6, -16.4, -14.2], "optB88-vdW": [-17.8, -15.0, -12.9], "RPBE": [-35.0, -29.1, -25.0], "range": [17.2, 14.1, 12.1], "range_without_RPBE": [2.5, 2.0, 1.8]}}}, "in_rev-vdW-DF2": {"apart": {"SiCl4*": "it lies clear of the slab"}, "along_the_path": {"before": {"eV_against_the_top_on_the_structures_mesh": -2.01, "parting_Cl1–Si2_Å": 2.04, "bonded": "no bond to the slab"}, "top": {"eV_against_the_top_on_the_structures_mesh": 0.0, "parting_Cl1–Si2_Å": 2.85, "bonded": "Cl to 1 Rh"}, "after": {"eV_against_the_top_on_the_structures_mesh": -0.6, "parting_Cl1–Si2_Å": 4.13, "bonded": "Cl to 2 Rh"}}, "at_the_top": {"bonds_to_the_slab_Å": {"Cl1–Rh(s)": [2.61]}, "own_bonds_Å": {"Si2–Cl3": 2.09, "Si2–Cl4": 2.09, "Si2–Cl5": 2.1}, "bader_charge_e": -0.59, "bader_charges_e": {"Cl1": -0.59, "Si2": 2.11, "Cl3": -0.7, "Cl4": -0.7, "Cl5": -0.7}, "work_function_eV": {"the_layer_alone": 4.11, "with_it": 4.62}, "moment_of_the_cell_μB": 0.88, "wavenumbers_cm-1": "276i 32 38 43 58 69 74 96 102 141 144 205 271 518 526", "to_the_nearest_spectators_Å": ["Cl5–H(l) 2.68", "Cl1–H(l) 2.72", "Cl3–H(l) 2.78"], "structure_Å": "Cl1 0.00 0.00 1.68; Si2 -0.21 -0.24 4.52; Cl3 -1.23 -2.00 4.02; Cl4 1.88 -0.22 4.52; Cl5 -1.17 1.61 4.32; Rh(s) 0.99 -0.32 -0.71; H(l) -2.15 2.89 2.18; H(l) 1.21 2.43 1.51; H(l) -1.47 -3.71 1.84"}}, "notes": ["In RPBE the reactant lies above the free molecule at this structure, so barriers and rates from that state mean little there."], "doubts": ["Some of these results are doubtful; see the notes after them."], "notes_on_the_results": {"doubts": ["Past the top one product has yet to bond to the surface. DFT didn't follow the rest of the way, so the barrier may be too low."]}, "run_times": ["a search for a fragment's layers with the learned potential PET-MAD (208 atoms): 9,397 s on 16 vCPUs (AMD EPYC).", "anneals by molecular dynamics, and relaxations with a learned potential, and not DFT (144 atoms): 62 s on one shared H100.", "relaxations with a learned potential, and not DFT (144 atoms): 2 s on one shared H100.", "rev-vdW-DF2 relaxation of a slab in our DFT code, 5 runs (144 atoms): 214 to 538 s each on 16 vCPUs (AMD EPYC, Intel Xeon).", "rev-vdW-DF2 single point on a slab in our DFT code, with a search for lower electronic states, 5 runs (144 to 149 atoms): 41 to 929 s each on 16 vCPUs (AMD EPYC, Intel Xeon).", "a search for a fragment's poses with the learned potential PET-MAD (101 atoms): 840 s on 16 vCPUs (AMD EPYC).", "a search for a step's saddles with the learned potential PET-MAD, 2 runs (101 to 149 atoms): 2,468 to 4,166 s each on 16 vCPUs (AMD EPYC).", "a search for a fragment's poses among spectators with the learned potential PET-MAD (149 atoms): 1,000 s on 16 vCPUs (Intel Xeon).", "rev-vdW-DF2 search for a saddle and its ends in our DFT code, with the learned potential PET-MAD choosing the steps, 2 runs (149 atoms): 2,539 to 4,248 s each on 16 vCPUs (Intel Xeon).", "r²SCAN+rVV10 single point on a slab in our DFT code, with a search for lower electronic states, 3 runs (144 to 149 atoms): 181 to 912 s each on 16 vCPUs (AMD EPYC, Intel Xeon).", "optB88-vdW single point on a slab in our DFT code, with a search for lower electronic states, 3 runs (144 to 149 atoms): 166 to 517 s each on 16 vCPUs (AMD EPYC, Intel Xeon).", "RPBE single point on a slab in our DFT code, with a search for lower electronic states, 3 runs (144 to 149 atoms): 54 to 595 s each on 16 vCPUs (Intel Xeon).", "rev-vdW-DF2 force constants of an adsorbate by finite differences in our DFT code, 2 runs (149 atoms): 1,200 to 1,758 s each on 16 vCPUs (Intel Xeon)."]}